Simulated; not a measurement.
{"formula": "CuZnMo2O8", "space_group": "P1", "property": "band gap", "method": {"name": "HSE06, without phonons or spin–orbit coupling", "program": "dft", "known_error": "In our tests on nine magnetic oxides of copper, HSE06's gap was always wider than the measured one, by 1.4 eV on average."}, "notes": ["The least direct gap is taken within one spin.", "Excitations within a partly filled d shell can absorb light far below this gap.", "Coordinates of k are in the reciprocal axes of the conventional cell.", "The remaining notes are on the crystal's structure and ground state.", "r²SCAN can choose the wrong magnetic order, or give one to a crystal that really has none."], "caution": "The crystal's structure or ground state is in some doubt; see the notes after the results.", "values": {"band_gap_eV": 3.65, "gap_type": "indirect, but nearly direct", "valence_top_at": "zone-boundary point k = (0.5, 0, 0)", "conduction_bottom_at": "zone-boundary point k = (0, 0.5, −0.5)", "least_direct_gap_eV": 3.67, "least_direct_gap_at": "zone-boundary point k = (0, 0.5, −0.5)", "sizes_of_the_largest_moments_within_atomic_spheres_μB": {"Cu": 0.79}}, "structure": {"cell": {"a": 6.834, "b": 8.386, "c": 9.81, "alpha": 99.71, "beta": 106.28, "gamma": 101.08}, "sites": [["Cu", "1a", 0, 0, 0], ["Cu", "1a", 0.2222, 0.6141, 0.5981], ["Cu", "1a", 0.7111, 1.0037, 0.4153], ["Zn", "1a", 0.4297, 0.2012, 0.2217], ["Zn", "1a", 0.5005, 0.4142, 0.7925], ["Zn", "1a", 0.9315, 0.616, 0.0175], ["Mo", "1a", 0.1659, 0.9187, 0.3513], ["Mo", "1a", 0.4447, 0.0045, 0.8838], ["Mo", "1a", 0.4891, 0.6103, 0.1346], ["Mo", "1a", 0.7714, 0.7009, 0.6723], ["Mo", "1a", 0.9533, 0.3063, 0.7436], ["Mo", "1a", 0.9768, 0.3147, 0.263], ["O", "1a", 0.0153, 0.0284, 0.4326], ["O", "1a", -0.0038, 0.1632, 0.8481], ["O", "1a", 0.0153, 0.8282, 0.1652], ["O", "1a", 0.1091, 0.1735, 0.1816], ["O", "1a", 0.1376, 0.4188, 0.4405], ["O", "1a", 0.2033, 0.4169, 0.7456], ["O", "1a", 0.2189, 0.7616, 0.4369], ["O", "1a", 0.2343, 0.6175, 0.0436], ["O", "1a", 0.3147, 0.0355, 0.0206], ["O", "1a", 0.3126, 0.8166, 0.7514], ["O", "1a", 0.4199, 0.0487, 0.3606], ["O", "1a", 0.4595, 0.176, 0.8016], ["O", "1a", 0.4733, 0.4394, 0.218], ["O", "1a", 0.5138, 0.5718, 0.6534], ["O", "1a", 0.6215, 0.7993, 0.2663], ["O", "1a", 0.6101, 0.5766, 0.994], ["O", "1a", 0.7014, -0.0024, 0.9742], ["O", "1a", 0.7243, 0.8601, 0.5892], ["O", "1a", 0.7295, 0.2028, 0.2615], ["O", "1a", 0.7923, 0.2012, 0.5662], ["O", "1a", 0.8166, 0.4468, 0.8216], ["O", "1a", 0.9187, 0.7899, 0.8637], ["O", "1a", 0.932, 0.4593, 0.1584], ["O", "1a", 0.9193, 0.5924, 0.5876]], "relaxed_in": "r²SCAN", "starting_structure": "a calculated one from the Materials Project"}, "ground_state": {"method": "r²SCAN", "program": "dft", "energy_above_hull_meV_per_atom": 16, "band_gap_eV": 0.98, "magnetic_order": "ferromagnetic", "kind_of_order_is_decided_in_this_method": false}, "notes_on_the_results": {"notes": ["Both edges belong to the minority spin.", "The remaining notes are on the crystal's structure and ground state.", "The magnetic order is undecided, since the lowest states are too close to rank with confidence.", "The gap depends on the order: in r²SCAN and on the same k-points, another state, with opposed spins and no net moment, has a gap that is 0.10 eV wider."]}, "run_times": {"this_property": ["HSE06 single point with band energies (36 atoms, 18 k-points, bands at 8 k-points, spin-polarised): 2.1 min on 32 vCPUs (AMD EPYC)."]}}